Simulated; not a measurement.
{"formula": "Ba2SnTaO6", "space_group": "I4/m", "property": "relaxed structure and formation energy", "method": {"name": "r²SCAN", "program": "dft", "known_error": "On oxides and halides in our tests, it missed measured formation enthalpies by 0.07 eV per atom and volumes by 1% on average. Its competing phases and elements may have used any of our builds. Put on one zero, their energies agreed within 0.13 meV per atom in nine of ten, but about one magnetic run in fifty ended in another state."}, "notes": ["The values with spin–orbit coupling rest on a further run, with no atom moved. All the others leave it out.", "The hull is built from a list of measured and predicted phases of these elements, in the same method. Most of those were relaxed by a learned potential and then loosely by DFT, which in a few left the potential's cell as it was.", "In our tests the cohesive energies of 22 transition metals missed by 0.4 eV per atom on average, and a compound carries its elements' errors in proportion.", "The states at the Fermi level are averaged over about 0.1 eV.", "A label such as O1 counts that element's sites, in the structure's order.", "Our list of phases has no other structure of this formula, so none was compared."], "structure": {"cell": {"a": 5.94, "c": 8.459}, "sites": [["Ba", "4d", 0, 0.5, 0.25], ["Sn", "2a", 0, 0, 0], ["Ta", "2b", 0, 0, 0.5], ["O", "4e", 0, 0, 0.2642], ["O", "8h", 0.2365, 0.2919, 0]], "relaxed_in": "r²SCAN", "before_relaxation": {"source": "a calculated one from the Alexandria database", "space_group": "I4/m", "cell": {"a": 6.009, "c": 8.555}, "sites": [["Ba", "4d", 0, 0.5, 0.25], ["Sn", "2a", 0, 0, 0], ["Ta", "2b", 0, 0, 0.5], ["O", "4e", 0, 0, 0.2646], ["O", "8h", 0.2344, 0.2958, 0]]}}, "values": {"formation_energy_eV_per_atom": -2.777, "energy_above_hull_meV_per_atom": 136, "cohesive_energy_eV_per_atom": 6.01, "band_gap_eV": 0.0, "states_at_fermi_level_per_eV_per_atom": 0.21, "unenhanced_sommerfeld_coefficient_mJ_per_K2_per_mol_of_atoms": 0.49, "density_g_per_cm3": 7.46, "volume_Å3_per_atom": 14.92, "magnetic_order": "none", "formation_energy_with_spin_orbit_eV_per_atom": -2.773, "band_gap_with_spin_orbit_eV": 0.0, "states_at_fermi_level_with_spin_orbit_per_eV_per_atom": 0.21, "dimensions_of_bonding": 3, "is_polar": false, "nearest_neighbours_Å": {"Ta–O": 1.99, "Sn–O": 2.23, "Ba–O": 2.82}, "neighbours": {"Ba": "12 O (4 at 2.82, 4 at 2.97 and 4 at 3.15 Å) [BaO₁₂ cuboctahedron]", "Sn": "6 O at 2.23 Å [SnO₆ octahedron]", "Ta": "6 O at 1.99 Å [TaO₆ octahedron]", "O1": "1 Ta at 1.99 Å, 1 Sn at 2.23 Å (Ta–O–Sn 180°) and 4 Ba at 2.97 Å", "O2": "1 Ta at 1.99 Å, 1 Sn at 2.23 Å (Ta–O–Sn 167°) and 4 Ba (2 at 2.82 and 2 at 3.15 Å)"}, "shortest_distances_of_other_pairs_Å": {"Ba–Sn": 3.65, "Ba–Ta": 3.65}, "lowest_mixture_of_other_formulas": [{"formula": "Ba5Ta4O15", "space_group": "P-3m1", "share_of_atoms": 0.6, "formation_energy_eV_per_atom": -3.315, "structure_is_from": "the Materials Project"}, {"formula": "BaSnO3", "space_group": "Pm-3m", "share_of_atoms": 0.375, "formation_energy_eV_per_atom": -2.463, "structure_is_from": "the Materials Project"}, {"formula": "Sn", "share_of_atoms": 0.025}], "energy_above_that_mixture_meV_per_atom": 136}, "notes_on_the_results": {"notes": ["DFT reaches this structure both by itself and after a learned potential has taken the relaxation's first steps. No distortion of lower symmetry was looked for, except any that an order of spins or orbitals brings, so the crystal may be unstable against one.", "Through its 12 O, Ba shares faces with 6 Ba, 4 Sn and 4 Ta, and corners with 12 Ba. Through its 6 O, Sn shares faces with 8 Ba, and corners with 6 Ta. Through its 6 O, Ta shares faces with 8 Ba, and corners with 6 Sn.", "The formation energy is relative to bcc Ba, grey Sn, bcc Ta and O₂ molecules.", "No lower state came from starting with parallel or opposed spins."]}, "run_times": {"relaxation_and_ground_state": ["The learned potential PET-MAD, first guess at the structure, which DFT may not use (10 atoms): 12 s on 4 vCPUs (AMD EPYC).", "r²SCAN single point, 9 runs: from 6 s (10 atoms, 5×5×5 k-mesh, light settings) to 19 s (20 atoms, 64 k-points, spin-polarised, light settings) on 4 vCPUs (AMD EPYC), summing to 1.9 min.", "r²SCAN single point, 2 runs (20 atoms, 64 k-points, spin-polarised, light settings): 10 to 12 s each on 16 vCPUs (AMD EPYC).", "r²SCAN relaxation, 2 runs (10 atoms): 10 s (5×5×5 k-mesh, spin-polarised, 5 steps) and 11 s (300 k-points, 6 steps) on 16 vCPUs (AMD EPYC).", "r²SCAN single point with band energies (10 atoms, 300 k-points, bands at 209 k-points): 14 s on 16 vCPUs (AMD EPYC).", "r²SCAN single point with density of states (10 atoms, 5×5×5 k-mesh, 10×10×10 k-mesh for the density of states): 11 s on 16 vCPUs (AMD EPYC).", "r²SCAN+SOC single point with density of states (10 atoms, 5×5×5 k-mesh, 10×10×10 k-mesh for the density of states): 24 s on 16 vCPUs (AMD EPYC).", "Together these used 33 vCPU-minutes."]}}